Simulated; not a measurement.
{"formula": "AgCrF6", "space_group": "P-1", "property": "dielectric response", "method": {"name": "r²SCAN+U (U = 1 eV on Cr) finite displacements for the vibrations and the Born charges, by forces and Berry phases, and HSE06 perturbation theory for the electronic permittivity, at 0 K, in its magnetic order", "program": "dft", "known_error": "In our tests of this method on magnetic insulators in which HSE06 gave a value, most of them with a U, the electronic permittivity was typically 5% from the measured one (12 crystals, whose mean errors reached 10%), and the static one typically 7% (15, many measured at room temperature, whose mean errors reached 21%), but no tested crystal had a moment on a 4d or 5d metal."}, "notes": ["Perturbation theory here doesn't take r²SCAN with spin, so the electronic permittivity is HSE06's, on the same structure.", "The indices and the reflectance, at normal incidence, hold well below the gap and above the vibrations, and the polarisability is by Clausius and Mossotti's relation. A single permittivity is a mean over directions, and the single index and the reflectance follow from the mean electronic permittivity. The principal indices are listed lowest first, and the birefringence is their spread.", "Tensors have x along a and y in the plane of a and b, and a Born tensor is that of the atom at its site's listed position, with a row for each direction of the field. An element's sites are numbered in the structure's order.", "The listed frequencies are harmonic, at Γ and transverse, with each degenerate set given once. Stability away from Γ wasn't calculated.", "The remaining notes are on the crystal's structure and ground state.", "r²SCAN+U can choose the wrong magnetic order, or give one to a crystal that really has none."], "caution": "Some of these results are doubtful; see the notes after them.", "structure": {"cell": {"a": 4.903, "b": 5.095, "c": 5.399, "alpha": 64.86, "beta": 88.52, "gamma": 60.37}, "sites": [["Ag", "1a", 0, 0, 0], ["Cr", "1f", 0.5, 0, 0.5], ["F", "2i", 0.1278, 0.1432, 0.2808], ["F", "2i", 0.2645, 0.1644, 0.7346], ["F", "2i", 0.4522, 0.4058, 0.287]], "relaxed_in": "r²SCAN+U (U = 1 eV on Cr)", "starting_structure": "a calculated one, made by putting other elements into a structure from the Materials Project or the Crystallography Open Database and relaxing it with the learned potential PET-OMat"}, "values": {"static_permittivity": 7.01, "electronic_permittivity": 3.14, "ionic_permittivity": 3.87, "refractive_index": 1.77, "principal_refractive_indices": [1.639, 1.807, 1.861], "birefringence": 0.221, "reflectance_below_the_gap": 0.077, "electronic_polarisability_Å3_per_formula_unit": 10.2, "static_permittivity_tensor": [[7.83, -0.02, 1.39], [-0.02, 5.24, -0.09], [1.39, -0.09, 7.97]], "electronic_permittivity_tensor": [[3.32, 0.14, -0.14], [0.14, 2.77, 0.16], [-0.14, 0.16, 3.32]], "born_charges_e": [{"site": "Ag", "mean": 2.54, "tensor": [[2.98, 0.35, -0.28], [-0.08, 1.84, 0.31], [-0.16, 0.6, 2.81]]}, {"site": "Cr", "mean": 4.2, "tensor": [[4.38, -1.06, 0.11], [0.99, 3.93, -0.78], [1.28, -0.5, 4.28]]}, {"site": "F1", "mean": -1.21, "tensor": [[-1.81, -0.1, -0.81], [-0.5, -0.56, -0.2], [-1.23, -0.06, -1.25]]}, {"site": "F2", "mean": -1.06, "tensor": [[-1.09, 0.77, 0.77], [0.35, -0.94, -0.48], [0.61, -0.7, -1.14]]}, {"site": "F3", "mean": -1.11, "tensor": [[-0.78, -0.32, 0.12], [-0.31, -1.38, 0.91], [0.06, 0.7, -1.16]]}], "infrared_active_frequencies_cm-1": [119, 147, 164, 188, 227, 266, 311, 362, 411, 518, 543, 640], "permittivity_that_each_adds": [0.36, 1.11, 0.51, 0.09, 0.07, 0.21, 0.03, 0.05, 0.05, 0.48, 0.61, 0.32], "other_optical_frequencies_cm-1": [112, 128, 198, 292, 315, 325, 445, 489, 591], "highest_polar_longitudinal_frequency_cm-1": 746}, "ground_state": {"method": "r²SCAN+U", "program": "dft", "energy_above_hull_meV_per_atom": 0, "magnetic_order": "ferrimagnetic"}, "notes_on_the_results": {"notes": ["Of the 3.87 that the ions add to the mean permittivity, 1.11 comes from the vibration at 147 cm⁻¹ (kinetic energy 62% F and 35% Ag), 0.61 from that at 543 cm⁻¹ (66% F and 34% Cr) and 0.51 from that at 164 cm⁻¹ (60% F and 36% Ag). The lowest vibration that adds 0.1 or more is at 119 cm⁻¹ (54% Ag, 35% F and 11% Cr), and adds 0.36. The polar vibrations' mean frequency, weighted by what each adds and taken over inverse squares, is 190 cm⁻¹.", "The lowest optical vibration's kinetic energy is 100% F, and the highest one's 56% F and 44% Cr.", "Where the gap without exact exchange is narrow or closed, as it is here, HSE06's electronic permittivity can be far off.", "The structure's symmetry forbids piezoelectricity.", "For comparison, the crystal was relaxed again and calculated wholly in PBEsol, with a U of 5 eV on Ag and 2.8 eV on Cr. Its volume there is 3.1% larger. Its gap on the k-mesh is then 0.60 eV. That gives a mean electronic permittivity of 5.73 and a static one of 10.1, with the lowest vibration at 101 cm⁻¹. That relaxation, and any run in PBEsol with phonons or Berry phases, count in this record's times, but not in its values.", "The remaining notes are on the crystal's structure and ground state.", "The crystal has moments on Ag, which has no U, and in our tests on such compounds the gap in r²SCAN+U was typically a third of HSE06's."]}, "run_times": {"this_property": ["r²SCAN+U finite-difference Γ-point phonons with their ground state (8 atoms, 432 k-points, spin-polarised): 4.5 min on 16 vCPUs (AMD EPYC).", "r²SCAN+U single point with Berry-phase polarisation, 25 runs (8 atoms, 448 k-points, spin-polarised): 15 to 35 s each on 16 vCPUs (AMD EPYC), summing to 10 min.", "HSE06 single point (8 atoms, 100 k-points, spin-polarised): 3.9 min on 16 vCPUs (AMD EPYC).", "HSE06 DFPT permittivity and Born charges with their ground state (8 atoms, 100 k-points, further k-points of its own for the field's response, spin-polarised): 3.8 min on 32 vCPUs (AMD EPYC).", "PBEsol+U single point, 4 runs (8 atoms, spin-polarised): from 4 s (48 k-points, light settings) to 16 s (80 k-points) on 4 vCPUs, summing to 39 s.", "PBEsol+U single point (8 atoms, 384 k-points, spin-polarised): 13 s on 16 vCPUs (AMD EPYC).", "PBEsol+U search for the lowest filling of the orbitals, 2 runs (8 atoms, 3×3×3 k-mesh, spin-polarised, light settings): 10 to 13 s each on 4 vCPUs (Intel Xeon).", "PBEsol+U relaxation, 3 runs (8 atoms, spin-polarised): from 17 s (180 k-points, 5 steps) to 36 s (180 k-points, 9 steps) on 4 vCPUs, summing to 77 s.", "PBEsol+U single point with band energies, 2 runs (8 atoms, 392 k-points, spin-polarised): 28 s (bands at 60 k-points) and 46 s (bands at 588 k-points) on 4 vCPUs (Intel Xeon 6975P-C).", "PBEsol+U DFPT Γ-point phonons, permittivity and Born charges with their ground state (8 atoms, 392 k-points, further k-points of its own for the field's response, spin-polarised): 2.4 min on 16 vCPUs (AMD EPYC).", "Together these used 8.0 vCPU-hours."]}}